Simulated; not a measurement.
{"formula": "La3NiPt", "space_group": "P2_1/m", "property": "orbital make-up of the electronic states", "method": {"name": "r²SCAN, with Löwdin's projections of the states", "program": "our DFT code", "known_error": "In our tests on 61 crystals, our DFT code and VASP agreed within 0.05 eV on a centre and 1 point on a share nine times in ten, but another choice of orbitals often changes a share by 10 to 60% of itself, and typically moves a centre by 0.1 eV, or by 0.3 for an early metal's d and 0.7 for a metal's p."}, "notes": ["Our DFT code projects the states on free atoms' orbitals, made orthogonal by Löwdin's method, and our own script averages over energy, so counts and shares are approximate.", "A shell's centre is the mean energy of the middle 80% of its filled states, over all its element's atoms, and its marks are the means around their 10% and 90% points. Its count includes its share of the bonds, so a formally empty shell has one too.", "Energies are from the Fermi level, and states are counted down to −12 eV, or −17 for La 5d. A shell may have gaps between its marks, so its centre is a mean and needn't be a level. Weight in a distant band can pull a mark far out, and the centre too.", "Densities of states are of both spins, and are converged to about 5%, except beside narrow peaks and in dips. Those at the Fermi level are averaged over about 0.1 eV, so beside a steep edge they take in its tail.", "The rest of the states lies in shells that aren't named, such as most elements' outer s, or in no orbital, as between the atoms. Most metals' empty p shells aren't projected on, so their neighbours' counts and shares take in part of that weight.", "The d shell of La is wide enough to take in part of the neighbours' states, so its weight in the filled states and at the Fermi level can be too high.", "The f shell of La is empty in the free atom, so its count is mixed in from other states, and its weight in the filled states and at the Fermi level depends much on the projection.", "These states are calculated without spin–orbit coupling, which would split Pt 5d."], "caution": "The crystal's structure or ground state is in some doubt; see the notes after the results.", "values": {"filled_shells": {"La 5d": {"electrons_per_atom": 2.2, "centre_eV": -1.83, "lower_mark_eV": -3.9, "upper_mark_eV": -0.2}, "La 4f": {"electrons_per_atom": 0.2, "centre_eV": -1.82, "lower_mark_eV": -3.7, "upper_mark_eV": -0.2}, "Ni 3d": {"electrons_per_atom": 8.9, "centre_eV": -1.88, "lower_mark_eV": -2.6, "upper_mark_eV": -1.0}, "Pt 5d": {"electrons_per_atom": 8.9, "centre_eV": -3.52, "lower_mark_eV": -3.9, "upper_mark_eV": -3.0}}, "states_at_the_fermi_level_per_eV_per_atom": 0.76, "mean_states_per_eV_per_atom_in_ranges_from_the_fermi_level": {"−1.5 to 0 eV": 1.05, "−0.3 to 0 eV": 0.87, "0 to 0.3 eV": 0.85, "0 to 1.5 eV": 1.2}, "shares_at_the_fermi_level_percent": {"La 5d": 67, "Ni 3d": 8, "La 4f": 7, "Pt 5d": 3, "the rest": 15}, "states_at_the_fermi_level_per_eV_per_atom_of_its_element": {"La 5d": 0.84, "La 4f": 0.084, "Ni 3d": 0.31, "Pt 5d": 0.12}}, "structure": {"cell": {"a": 8.457, "b": 4.008, "c": 8.404, "beta": 107.92}, "sites": [["La", "2e", 0.0674, 0.25, 0.2485], ["La", "2e", 0.3192, 0.25, 0.9764], ["La", "2e", 0.6444, 0.25, 0.3951], ["Ni", "2e", 0.0692, 0.25, 0.5759], ["Pt", "2e", 0.6439, 0.25, 0.7527]], "relaxed_in": "r²SCAN", "starting_structure": "a calculated one from the Alexandria database"}, "ground_state": {"method": "r²SCAN", "program": "our DFT code", "energy_above_hull_meV_per_atom": 35, "magnetic_order": "ferromagnetic", "kind_of_order_is_decided_in_this_method": false}, "notes_on_the_results": {"notes": ["Within 1.5 eV of the Fermi level the density of states, per eV and atom and averaged over about 0.1 eV, is highest (1.70) at the upper end of that range. Within 1.5 eV of the Fermi level it is lowest (0.75) at −0.05 eV.", "The remaining notes are on the crystal's structure and ground state.", "The magnetic order is undecided, since the lowest states are too close to rank with confidence. DFT often gives a metal weak moments that the real one lacks, so this one's may not be real."]}, "run_times": {"this_property": ["Our DFT code, r²SCAN single point with density of states, 2 runs (10 atoms, 225 k-points, 1,152-point k-mesh for the density of states, spin-polarised): 1.9 to 2.9 min each on 16 vCPUs (AMD EPYC)."]}}